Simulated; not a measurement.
{"material": "amorphous SiO₂/largely crystalline HfO₂ with an oxide layer of 75% Na and 25% Li", "family": "dipole layers between amorphous silica and largely crystalline hafnia", "design": {"dopant": "Li", "codopant": "Na", "share": 75}, "added_cations_1e14_per_cm2": {"Li": 1.81, "Na": 5.44}, "method": "Learned potentials made this structure. NEP89 quenched the two films, and PET-MAD relaxed them, and then, with every mass set to 25 u, melted the middle of the stack at 5000 K, held it at 3200 K for 4.5 ps, cooled it to 1400 K in 9 ps and then to 100 K, and relaxed it. r²SCAN at 500 eV (PAW, Γ point, dipole correction) then relaxed it for up to 12 steps, towards 0.12 eV/Å. Atoms tagged 0 stayed where the potentials put them, and those tagged 2 moved as one body. The undoped stacks' and crystalline oxides' values were calculated beforehand in the DFT code, with the same PAW files. A threshold shift is the vacuum step of a blank, which is the same stack with a layer of HfO₂, less this stack's.", "check_against_measurements": "This method missed its check: for six elements, differences between mean shifts were 0.32 V off, where 0.25 was allowed and predicting no change gives 0.44. That supports a large change's direction, and not its size. The other quantities are unchecked. No measured shift was compared for Li. No measured shift was compared for Na.", "limits": "There is no silicon channel, gate metal or fixed charge, and the layer was put at the interface by hand. The potentials have no explicit long-range electrostatics. PET-MAD's energies favour large dipoles more than r²SCAN's do, so it probably exaggerates differences between layers. The slab's free faces can set its gap. The melt's height is fixed by an assumed volume for each oxide, which the added thickness mostly repeats.", "note": "This is one small glass. Its step scatters from glass to glass by 0.6 to 1.2 V, depending on the layer, so only the mean of many is a prediction. A state's shares are as the DFT code divides it among the atoms, and another division would give other shares.", "zero_of_the_shifts": "The blank only adds HfO₂ to HfO₂, which should shift nothing, yet its vacuum step lies 0.26 ± 0.05 V from that of the stack with no layer, for an unknown cause. So the zero of these shifts is unsure by about that much, and those from the blank were mostly more negative than the measured ones.", "threshold_shift_of_all_cells_V": {"mean": -1.454, "standard_error": 0.088, "cells": 125, "mean_from_the_stack_with_no_layer": -1.189}, "r2SCAN": {"vacuum_step_hafnia_less_silica_eV": -1.165, "slab_gap_eV": 4.139, "highest_filled_state_shares": {"Si": 0.03, "O": 0.94, "Hf": 0.0, "Na": 0.01, "Li": 0.01}, "lowest_empty_state_shares": {"Si": 0.0, "O": 0.39, "Hf": 0.61, "Na": 0.0, "Li": 0.0}, "threshold_shift_V": -0.435, "largest_force_left_eV_per_angstrom": 0.066, "dopants": {"Li": {"effective_coordination_number": 2.49, "oxygen_bond_angstrom": 1.916, "share_of_its_oxygens_on_Si": 0.6, "share_of_its_oxygens_on_Hf": 0.6}, "Na": {"effective_coordination_number": 4.05, "oxygen_bond_angstrom": 2.379, "share_of_its_oxygens_on_Si": 0.68, "share_of_its_oxygens_on_Hf": 0.47}}, "Si_O_Si_bridges": 44, "oxygens_on_one_Si": 9, "O_O_bonds": 0}, "structure_from_the_learned_potentials": {"cell_angstrom": [10.5, 10.5, 28.0], "elements": "Si Si Si Si O Si O O O O O O O O Si O Si O O O O Si Si O Si O Si Si O Si O Si O O Si O O Si Si O Si O O O Si O Si O O O O O O O O Si O O O Si O O O O O O Si O O O Si O O O O Hf Hf Hf O O Hf O Hf O Hf O O Hf O O Hf Hf O O Hf Hf O O Hf Hf O O O O Hf O O Hf O Hf O O Hf O O O O O O O Hf O O O O Hf Hf O O O O O Hf Hf O O O O O O O O Hf Hf O Na Na O Na Na Na Li Na O Li O", "tags": "101101010100101010011001100100000010100100011100110111110010110101011110122222222111122111122121111111221112212121212212111211212211122212122222111111111111", "positions_angstrom": [[3.404, 2.151, 11.752], [0.029, 0.477, 6.359], [5.921, 1.216, 10.713], [1.336, 0.94, 9.951], [0.359, 4.674, 5.72], [10.11, 3.316, 10.736], [9.82, 3.483, 7.742], [7.697, 9.074, 12.426], [0.684, 6.24, 7.929], [7.308, 1.08, 11.506], [0.181, 1.954, 5.707], [3.672, 9.9, 8.011], [10.416, 7.002, 10.543], [10.15, 7.222, 5.731], [4.801, 3.719, 9.634], [7.643, 7.976, 5.809], [10.414, 5.92, 9.338], [6.54, 6.491, 7.607], [8.519, 3.264, 5.439], [5.594, 0.034, 9.664], [1.952, 8.322, 12.648], [5.299, 6.483, 8.618], [2.772, 0.63, 7.41], [4.777, 2.88, 15.403], [8.326, 10.3, 11.602], [7.267, 3.893, 7.661], [9.726, 9.904, 8.88], [4.242, 3.603, 14.037], [4.418, 3.445, 8.11], [9.18, 8.419, 6.235], [9.658, 9.838, 5.559], [4.358, 3.107, 6.54], [4.987, 6.878, 5.528], [2.139, 1.494, 8.638], [10.149, 4.65, 13.439], [1.559, 10.446, 6.567], [4.531, 7.447, 12.437], [0.732, 6.16, 6.299], [6.57, 6.749, 6.018], [5.267, 7.978, 9.214], [3.713, 6.039, 6.191], [9.44, 8.628, 7.854], [3.912, 6.239, 7.795], [5.983, 2.681, 10.014], [4.475, 9.388, 9.352], [2.35, 6.665, 11.054], [8.556, 4.02, 8.616], [9.779, 0.637, 7.803], [4.754, 1.245, 11.824], [0.835, 5.623, 12.872], [2.232, 6.563, 5.798], [0.085, 1.886, 10.233], [5.328, 5.286, 9.768], [10.096, 7.729, 12.869], [8.57, 3.372, 10.108], [0.886, 7.048, 11.998], [7.074, 5.351, 5.368], [8.817, 5.601, 8.939], [10.076, 3.383, 12.336], [9.993, 3.36, 6.13], [0.44, 4.52, 10.031], [2.262, 1.102, 11.27], [3.708, 4.437, 5.843], [0.705, 9.97, 9.613], [3.584, 1.677, 6.451], [0.138, 4.007, 14.886], [7.146, 3.866, 6.036], [3.585, 3.374, 10.661], [3.477, 9.151, 10.595], [8.624, 9.939, 10.032], [3.227, 7.908, 11.659], [5.812, 2.971, 5.806], [2.174, 3.382, 17.384], [0.684, 6.716, 22.579], [7.687, 6.716, 22.572], [4.187, 0.097, 21.101], [5.936, 2.762, 22.202], [7.686, 0.099, 21.103], [5.936, 4.232, 20.809], [9.438, 6.761, 20.616], [9.435, 2.762, 22.209], [0.47, 9.742, 15.134], [4.009, 9.547, 17.059], [7.441, 2.697, 18.227], [0.658, 9.959, 17.099], [5.937, 6.76, 20.616], [9.437, 4.233, 20.818], [4.017, 4.266, 16.706], [0.682, 5.864, 18.858], [4.108, 5.469, 18.974], [7.856, 9.588, 17.12], [7.687, 5.347, 21.099], [7.682, 3.91, 22.629], [9.728, 8.72, 17.858], [0.687, 5.349, 21.105], [9.477, 9.232, 13.878], [4.116, 0.32, 18.992], [7.358, 7.798, 17.861], [0.656, 4.708, 16.743], [2.621, 1.749, 18.46], [8.647, 5.192, 13.478], [7.999, 9.063, 15.231], [2.433, 1.513, 20.619], [2.435, 9.485, 20.818], [9.185, 1.832, 18.524], [0.705, 0.722, 18.849], [2.498, 0.538, 16.864], [0.684, 0.1, 21.105], [5.938, 1.51, 20.619], [5.926, 6.446, 18.417], [2.432, 6.764, 20.621], [10.089, 3.216, 17.494], [4.186, 5.348, 21.1], [7.719, 5.57, 19.027], [4.188, 6.714, 22.575], [4.026, 9.03, 15.256], [9.435, 9.484, 20.813], [4.187, 3.907, 22.627], [4.465, 2.74, 18.154], [5.937, 9.482, 20.812], [5.955, 1.46, 18.5], [7.739, 0.222, 18.999], [5.952, 10.461, 17.068], [0.686, 1.467, 22.58], [9.578, 0.234, 12.543], [9.247, 6.811, 18.426], [2.436, 2.761, 22.205], [9.316, 0.664, 16.85], [7.685, 9.158, 22.629], [0.683, 9.159, 22.63], [2.055, 8.615, 17.688], [5.678, 5.425, 16.771], [2.594, 6.855, 18.493], [2.435, 8.012, 22.206], [4.187, 9.156, 22.629], [0.686, 3.91, 22.632], [9.601, 5.984, 16.704], [7.686, 1.467, 22.578], [4.46, 7.885, 18.149], [4.185, 1.465, 22.574], [2.436, 4.234, 20.816], [9.436, 1.513, 20.622], [5.936, 8.01, 22.202], [9.435, 8.011, 22.202], [5.293, 4.103, 12.945], [3.08, 7.02, 14.584], [7.662, 5.434, 15.498], [3.109, 2.621, 13.255], [2.435, 10.258, 13.981], [7.392, 3.48, 12.434], [5.839, 8.826, 13.798], [9.929, 2.333, 15.736], [8.253, 6.908, 11.832], [2.428, 5.868, 16.795], [4.577, 5.603, 12.068], [3.43, 4.806, 14.77]]}, "structure_after_r2SCAN": {"cell_angstrom": [10.5, 10.5, 28.0], "elements": "Si Si Si Si O Si O O O O O O O O Si O Si O O O O Si Si O Si O Si Si O Si O Si O O Si O O Si Si O Si O O O Si O Si O O O O O O O O Si O O O Si O O O O O O Si O O O Si O O O O Hf Hf Hf O O Hf O Hf O Hf O O Hf O O Hf Hf O O Hf Hf O O Hf Hf O O O O Hf O O Hf O Hf O O Hf O O O O O O O Hf O O O O Hf Hf O O O O O Hf Hf O O O O O O O O Hf Hf O Na Na O Na Na Na Li Na O Li O", "tags": "101101010100101010011001100100000010100100011100110111110010110101011110122222222111122111122121111111221112212121212212111211212211122212122222111111111111", "positions_angstrom": [[3.377, 2.215, 11.752], [0.029, 0.477, 6.359], [5.877, 1.264, 10.685], [1.322, 0.966, 9.956], [0.359, 4.674, 5.72], [10.104, 3.345, 10.724], [9.82, 3.483, 7.742], [7.617, 9.13, 12.296], [0.684, 6.24, 7.929], [7.27, 1.143, 11.462], [0.181, 1.954, 5.707], [3.672, 9.9, 8.011], [10.365, 7.1, 10.459], [10.15, 7.222, 5.731], [4.768, 3.754, 9.631], [7.643, 7.976, 5.809], [10.401, 5.95, 9.324], [6.54, 6.491, 7.607], [8.519, 3.264, 5.439], [5.592, 0.072, 9.639], [1.89, 8.403, 12.556], [5.299, 6.483, 8.618], [2.772, 0.63, 7.41], [4.687, 3.174, 15.431], [8.266, 10.356, 11.502], [7.267, 3.893, 7.661], [9.726, 9.904, 8.88], [4.188, 3.762, 13.991], [4.418, 3.445, 8.11], [9.18, 8.419, 6.235], [9.658, 9.838, 5.559], [4.358, 3.107, 6.54], [4.987, 6.878, 5.528], [2.139, 1.494, 8.638], [10.053, 4.795, 13.281], [1.559, 10.446, 6.567], [4.47, 7.53, 12.389], [0.732, 6.16, 6.299], [6.57, 6.749, 6.018], [5.262, 7.987, 9.209], [3.713, 6.039, 6.191], [9.44, 8.628, 7.854], [3.912, 6.239, 7.795], [5.959, 2.735, 10.015], [4.487, 9.409, 9.338], [2.294, 6.771, 10.94], [8.556, 4.02, 8.616], [9.779, 0.637, 7.803], [4.712, 1.287, 11.795], [0.769, 5.713, 12.716], [2.232, 6.563, 5.798], [0.084, 1.933, 10.19], [5.318, 5.31, 9.779], [10.038, 7.816, 12.799], [8.562, 3.378, 10.104], [0.829, 7.156, 11.903], [7.074, 5.351, 5.368], [8.817, 5.601, 8.939], [10.068, 3.42, 12.321], [9.993, 3.36, 6.13], [0.422, 4.565, 10.037], [2.22, 1.159, 11.296], [3.708, 4.437, 5.843], [0.68, 9.991, 9.649], [3.584, 1.677, 6.451], [-0.022, 4.298, 14.782], [7.146, 3.866, 6.036], [3.537, 3.407, 10.632], [3.467, 9.236, 10.564], [8.553, 9.98, 9.945], [3.174, 7.976, 11.589], [5.812, 2.971, 5.806], [1.967, 3.837, 17.15], [0.441, 7.207, 22.294], [7.445, 7.206, 22.287], [3.944, 0.588, 20.817], [5.693, 3.252, 21.917], [7.444, 0.59, 20.818], [5.694, 4.723, 20.524], [9.196, 7.251, 20.332], [9.193, 3.252, 21.924], [0.31, 10.012, 14.938], [3.783, 10.013, 16.774], [7.213, 3.14, 17.884], [0.442, 10.388, 16.866], [5.695, 7.25, 20.332], [9.194, 4.723, 20.533], [3.835, 4.701, 16.562], [0.454, 6.327, 18.57], [3.886, 5.936, 18.682], [7.63, 10.051, 16.864], [7.444, 5.837, 20.814], [7.44, 4.4, 22.344], [9.499, 9.174, 17.616], [0.444, 5.839, 20.82], [9.356, 9.326, 13.764], [3.883, 0.774, 18.704], [7.136, 8.291, 17.653], [0.448, 5.166, 16.565], [2.377, 2.194, 18.204], [8.541, 5.305, 13.208], [7.804, 9.39, 15.041], [2.19, 2.003, 20.335], [2.193, 9.976, 20.533], [8.944, 2.278, 18.261], [0.468, 1.159, 18.607], [2.254, 0.998, 16.592], [0.442, 0.59, 20.82], [5.696, 2.0, 20.334], [5.71, 6.936, 18.14], [2.19, 7.254, 20.336], [9.908, 3.681, 17.356], [3.944, 5.838, 20.816], [7.482, 6.032, 18.746], [3.945, 7.204, 22.29], [3.831, 9.422, 14.998], [9.193, 9.974, 20.528], [3.944, 4.397, 22.343], [4.204, 3.233, 18.059], [5.694, 9.972, 20.528], [5.714, 1.938, 18.188], [7.487, 0.698, 18.726], [5.727, 10.906, 16.789], [0.443, 1.957, 22.295], [9.543, 0.276, 12.4], [9.002, 7.269, 18.139], [2.194, 3.252, 21.92], [9.12, 1.117, 16.576], [7.442, 9.648, 22.345], [0.44, 9.65, 22.345], [1.844, 9.076, 17.445], [5.476, 5.907, 16.503], [2.384, 7.324, 18.21], [2.192, 8.502, 21.921], [3.944, 9.647, 22.344], [0.444, 4.4, 22.347], [9.361, 6.428, 16.419], [7.444, 1.957, 22.294], [4.231, 8.352, 17.864], [3.943, 1.955, 22.289], [2.194, 4.724, 20.531], [9.193, 2.003, 20.338], [5.694, 8.5, 21.917], [9.193, 8.501, 21.918], [5.273, 4.163, 12.89], [3.039, 7.291, 14.456], [7.457, 5.561, 15.246], [3.093, 2.709, 13.247], [2.197, 10.467, 13.685], [7.325, 3.556, 12.249], [5.714, 9.074, 13.637], [9.799, 2.714, 15.579], [8.213, 7.014, 11.635], [2.229, 6.319, 16.513], [4.637, 5.713, 12.068], [3.353, 5.036, 14.57]]}, "run_times": ["melt and quench of 2 cells with the learned potential PET-MAD, 64 runs (156 atoms): 2,071 to 7,393 s each on 4 vCPUs (AMD EPYC, Intel Xeon).", "r²SCAN relaxation, 126 runs (156 atoms): 105 to 1,042 s each on 16 vCPUs (AMD EPYC, Intel Xeon).", "HSE06 single point, 4 runs (156 atoms): 309 to 415 s each on 16 vCPUs (AMD EPYC)."]}